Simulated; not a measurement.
{"formula": "Cd3In2Cl8", "space_group": "C2/m", "property": "spin–orbit splittings at the band edges", "method": {"name": "r²SCAN with spin–orbit coupling", "program": "dft", "known_error": "In our tests on 11 semiconductors with no atom heavier than tellurium, r²SCAN's split-off energies were typically 5% under the measured ones (in Carrier and Wei, arXiv:cond-mat/0403409), while its gaps are usually too narrow, and its spin splittings have had only one test against measurement (Sakano et al., arXiv:1205.3005)."}, "notes": ["The bands, and so the gap, were made self-consistent with spin–orbit coupling, with no atom moved.", "The crystal has an inversion, which with time reversal keeps every level twofold, so no band's spins are split.", "Coordinates of k are in the reciprocal axes of the conventional cell.", "The remaining notes are on the crystal's structure and ground state.", "The gap of a halide in r²SCAN+rVV10 is typically 25 to 35% too narrow, by our tests."], "structure": {"cell": {"a": 15.332, "b": 7.699, "c": 6.709, "beta": 107.53}, "sites": [["Cd", "2a", 0, 0, 0], ["Cd", "4h", 0, 0.2578, 0.5], ["In", "4i", 0.2735, 0, 0.8383], ["Cl", "4i", 0.0995, 0, 0.4016], ["Cl", "4i", 0.3907, 0, 0.5536], ["Cl", "8j", 0.0981, 0.2384, 0.8935]], "relaxed_in": "r²SCAN+rVV10", "starting_structure": "a calculated one from the Alexandria database"}, "values": {"r²SCAN_gap_without_the_coupling_eV": 3.19, "r²SCAN_gap_with_the_coupling_eV": 3.18, "valence_top_at": "near k = (0, 0.63, 0)", "conduction_bottom_at": "zone-boundary point k = (1, 0, 0)", "valence_spin_splitting_meV": 0, "valence_spin_splitting_coefficient_α_eV_Å": 0, "conduction_spin_splitting_meV": 0, "conduction_spin_splitting_coefficient_α_eV_Å": 0}, "ground_state": {"method": "r²SCAN+rVV10", "program": "dft", "energy_above_hull_meV_per_atom": 39, "magnetic_order": "none"}, "notes_on_the_results": {"notes": ["Without the coupling, neither edge is a threefold level that lies clear of the other bands, so no split-off energy is given."]}, "run_times": {"this_property": ["r²SCAN single point (13 atoms, 30 k-points): 14 s on 4 vCPUs (Intel Xeon).", "r²SCAN single point (13 atoms, 120 k-points): 9 s on 16 vCPUs (Intel Xeon).", "r²SCAN single point with band energies, 2 runs (13 atoms, 30 k-points): 6 s (bands at 39 k-points) and 11 s (bands at 79 k-points) on 16 vCPUs (Intel Xeon).", "r²SCAN+SOC single point with band energies (13 atoms, 30 k-points, with a search for the band edges over many further k-points): 29 s on 16 vCPUs (Intel Xeon).", "Together these used 16 vCPU-minutes."]}}